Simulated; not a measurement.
{"film": "amorphous Ga–Zn oxide (Ga:Zn = 5:1)", "defect": "an added O₂ molecule", "series": "O₂ molecules in amorphous Ga–Zn oxide (Ga:Zn = 5:1), from site to site", "method": "Plane-wave PAW DFT in our DFT code, at the one k-point (¼, ¼, ¼) and at the film's own fixed lattice. r²SCAN found the structures, with the middle of a smooth cutoff at 330 eV in the searches and then at 540 eV. HSE06, DD-PBE0 and HISS are single points at those structures, at 510 eV. DD-PBE0 has 1/ε∞ = 0.309 of exact exchange, by the film's calculated ε∞, and HISS is a double range-separated hybrid. An even number of electrons was relaxed without spin, and then tested for a lower magnetic state in r²SCAN, but not in the hybrids. \"HSE06, relaxed\" is no single point, but has each structure converged again in HSE06. At each charge DFT relaxed starting structures about the site. Where a first round of those gave a form of the wanted sort, with an even number of electrons, a learned potential proposed more. The lowest form of that sort was taken, which needn't be the lowest in the cell. Where hops were searched, it then settled, step by step, into any lower minimum that it reaches with its charge kept, either over less than 0.2 eV or, if that minimum is no hop away, by a way no higher than its lowest hop. The film wasn't annealed about it. The two added O stay bonded: as a molecule at 0, a superoxide at −1 and a peroxide at −2. Unlike other even forms, the molecule was relaxed with spin, as a triplet, and has to keep at least 1.4 of its spin of 2 on its own atoms. Two separate added O may lie lower, and so may the charge −4, as two oxide ions. The first starts lay within about 3.5 Å of the chosen O, and were followed wherever they relaxed to. No dispersion correction was added, which would lower a molecule's energy in the film. Its turning and rattling are treated as harmonic vibrations, which is crude in a wide void. A formation energy has the Fermi level at the same method's conduction edge, counts O from ½O₂ at rest, and has Kumagai and Oba's correction for a charge's images. A level (q/q′) is the Fermi level at which those charges' lowest forms tie. Unless they say otherwise, levels are counted from the same method's conduction edge in the perfect cell, with its atoms at rest, so a positive one is in the band. The valence edge is that cell's highest filled level, and a level under it means that the holes would rather be in the band. Two charges' forms may lie at different places, and what is calculated from both then includes the energy of that move. The edges are from a 2×2×2 mesh through Γ. Electrons that spread over more than a quarter of the atoms are the band's, and give no value. Atoms' charges and spins, lengths and harmonic wavenumbers are r²SCAN's, the last with all but the defect's own atoms held. A free energy adds the ideal gases, those atoms' modes and an O₂'s spin states, less the chosen O's three modes for each O of the film that those atoms include or replace, and no other change in the film's vibrations or edges. To see whether the glass itself had relaxed, each of r²SCAN's forms was undone and relaxed, which can miss a gain. A form one hop away wasn't, and may include one. It's the end of a hop that was recorded, and others may end lower. In, Ga and Zn count as bonded to O, F or N within 2.65, 2.35 and 2.5 Å, and to Cl within 0.35 more. Two anions are bonded within 2.1 Å, or 2.3 with Cl. A metal's count of O leaves out an added O₂. Its bond to O is broken or made if it passes that length by 0.15 Å on both sides. Coordinates are in Å from the middle of the defect's anions, or from the O that has most of a lone hole, as are a form's distances to the chosen site and to other forms. The film's change leaves out any atom that is added or taken out, with its bonds.", "film's_making": "The film is modelled by 8 cubic, periodic and stoichiometric cells of 174 atoms, with no surface and no hydrogen of their own. A learned potential cooled each from a melt, at 10 K/ps from 1,900 to 700 K, at no pressure. r²SCAN relaxed the cells to zero pressure, though a cube keeps a shear stress of about 1 GPa, and aged them: it put a vacancy (neutral, and +2) or a proton at each O, or a hydride beside each metal atom, relaxed, undid that and relaxed again, and kept any form that was over 0.04 eV lower with no O–O or metal–metal bond. A wider search can still find lower ones. A sputtered or ALD film isn't made so, and its structure may differ.", "known_errors": "At 30 sites of ten such defects in three compositions, r²SCAN's search was repeated with up to twice the starts and other random shakes. Of their 55 forms, 51 kept their energy within 0.05 eV. The other four differed by 0.3 to 0.5 eV (20 to 35% of r²SCAN's mean gap), two each way, so a search can miss a lower form. In cells four times as large, relaxed again in r²SCAN at the lower cutoff and with no new search, 55 formation energies moved by 0.13 eV, and 39 levels by 0.12 (root mean squares; both about 9% of that gap). Those of charged added O, of two holes and of two trapped electrons moved by up to 0.5. At the same structures, 16 r²SCAN levels differed in VASP by 0.04 eV, and 47 formation energies by 0.08 (root mean squares; 3 and 6% of that gap). From each method's conduction edge, 27 two-electron levels of added O, and of N, F or Cl in an O's place, lay on average 0.60 eV higher in r²SCAN than in the RPA with G₀W₀'s edge, and 0.42 higher in HSE06 (20 and 14% of G₀W₀'s gap). DD-PBE0's and HISS's differed from the RPA's by 2 and 4% of it (root mean squares).", "lab_check": "No energy or level of this defect in an amorphous film was compared with a measurement, so those and their trends with composition are unchecked. We found no sound measured energy of a peroxide of In, Ga or Zn. In crystals, the enthalpies of making Li₂O₂, SrO₂ and BaO₂ from their metals' oxides and O₂ were compared with measured ones, at 298 K and with r²SCAN's harmonic modes. HSE06's were too high by 0.29 eV for each added O (a root mean square; 49% of their size), which misses our bar of 0.2 eV, DD-PBE0's by 49%, HISS's by 41% and r²SCAN's by 27%. HSE06's changes between metals were off by 17% of the measured changes, within our bar of 50%. HSE06's gap of amorphous InGaZnO₄ is 21% under measured ones, and DD-PBE0's and HISS's are 8 to 9% over.", "cell": {"atoms": "Ga60 Zn12 O102", "side_Å": 12.78, "film's_density_g/cm³": 5.2}, "site": "cell 4, site 173, an O that was chosen beside its cell's widest void", "cell's_gap_eV": {"r²SCAN": 2.16, "HSE06": 3.33, "DD-PBE0": 4.65, "HISS": 4.38, "HSE06, relaxed": 3.34}, "calculated_static_permittivity_in_the_correction": 11.0, "charges": [{"charge": "0", "starting_structures": "28, of which 1 shared their charge with a band, or had another spin on the molecule", "it_is": "a triplet O₂ molecule", "bonds": ["O–O at 1.210 Å"], "its_anions": [{"atom": "O", "its_metals_(and_how_many_O_each_has)": "none", "Bader_charge_e": -0.07, "spin": 0.9}, {"atom": "O", "its_metals_(and_how_many_O_each_has)": "none", "Bader_charge_e": -0.07, "spin": 0.89}], "from_the_chosen_site_Å": 2.48, "film's_change": {"furthest_move": "O by 0.35 Å"}, "its_own_atoms'_wavenumbers_cm⁻¹": [1539, 243, 238, 172, 130, 126], "formation_energy_eV": {"r²SCAN": 0.74, "HSE06": 1.2, "DD-PBE0": 1.18, "HISS": 1.14, "HSE06, relaxed": 1.19}, "to_add_for_a_free_energy_eV": {"against": "0.2 bar of O₂", "100 °C": 0.66, "250 °C": 0.9}}, {"charge": "−1", "starting_structures": "14", "it_is": "a superoxide ion", "bonds": ["O–O at 1.319 Å"], "its_anions": [{"atom": "O", "its_metals_(and_how_many_O_each_has)": "Ga at 2.12 Å (4 O), Ga at 2.26 Å (4 O)", "Bader_charge_e": -0.45, "spin": 0.4}, {"atom": "O", "its_metals_(and_how_many_O_each_has)": "Ga at 2.18 Å (4 O)", "Bader_charge_e": -0.31, "spin": 0.54}], "from_the_chosen_site_Å": 1.88, "film's_change": {"furthest_move": "O by 1.04 Å", "move_over_0.5_Å": "2 O", "bonds_broken": "1 Ga–O", "bonds_made": "1 Ga–O"}, "atoms_within_3.5_Å_xyz": "O 0.17 0.24 0.59; O -0.17 -0.24 -0.59; Ga -0.89 -0.53 2.26; Ga -2.15 -1.14 -0.78; Ga 1.20 2.24 0.34; O -1.69 -1.76 0.91; O 0.85 2.13 -1.46; O 0.22 2.37 1.96; O -3.00 0.47 -0.81; O 0.27 -2.02 2.45; Ga -0.37 -3.10 0.87; O -2.32 0.75 2.23; O 1.16 -0.36 -3.07; O 1.33 -3.05 0.16; O -1.44 -1.65 -2.55", "its_own_atoms'_wavenumbers_cm⁻¹": [1177, 492, 309, 250, 225, 134], "highest_filled_Kohn–Sham_level,_where_it's_over_the_valence_edge_and_lies_at_the_defect,_from_the_conduction_edge_eV": {"r²SCAN": -1.74, "HSE06": -3.01, "DD-PBE0": -4.35, "HISS": -4.12, "HSE06, relaxed": -2.86}, "formation_energy_eV": {"r²SCAN": -0.17, "HSE06": -0.02, "DD-PBE0": -0.58, "HISS": -0.54, "HSE06, relaxed": -0.04}, "of_which_the_images'_correction_in_r²SCAN_eV": 0.12, "to_add_for_a_free_energy_eV": {"against": "0.2 bar of O₂", "100 °C": 0.72}}, {"charge": "−2", "starting_structures": "40", "it_is": "a peroxide ion", "bonds": ["O–O at 1.475 Å"], "its_anions": [{"atom": "O", "its_metals_(and_how_many_O_each_has)": "Ga at 1.96 Å (4 O), Ga at 2.00 Å (4 O)", "Bader_charge_e": -0.76}, {"atom": "O", "its_metals_(and_how_many_O_each_has)": "Ga at 1.94 Å (4 O)", "Bader_charge_e": -0.65}], "from_the_chosen_site_Å": 1.79, "film's_change": {"furthest_move": "O by 1.06 Å", "move_over_0.5_Å": "2 O", "bonds_broken": "1 Ga–O", "bonds_made": "1 Ga–O"}, "its_own_atoms'_wavenumbers_cm⁻¹": [875, 591, 470, 323, 250, 194], "highest_filled_Kohn–Sham_level,_where_it's_over_the_valence_edge_and_lies_at_the_defect,_from_the_conduction_edge_eV": {"r²SCAN": -0.83, "HSE06": -2.06, "DD-PBE0": -3.4, "HISS": -3.15, "HSE06, relaxed": -1.99}, "formation_energy_eV": {"r²SCAN": -0.78, "HSE06": -0.87, "DD-PBE0": -1.97, "HISS": -1.83, "HSE06, relaxed": -0.92}, "of_which_the_images'_correction_in_r²SCAN_eV": 0.52, "to_add_for_a_free_energy_eV": {"against": "0.2 bar of O₂", "100 °C": 0.77}}], "between_the_charges'_forms_in_r²SCAN_Å": {"0 and −1": 1.2, "0 and −2": 1.2, "−1 and −2": 0.1}, "levels_from_the_conduction_edge_eV": {"(0/−2)": {"r²SCAN": -0.76, "HSE06": -1.04, "DD-PBE0": -1.57, "HISS": -1.49, "HSE06, relaxed": -1.06}, "(0/−1)": {"r²SCAN": -0.9, "HSE06": -1.22, "DD-PBE0": -1.76, "HISS": -1.68, "HSE06, relaxed": -1.23}, "(−1/−2)": {"r²SCAN": -0.61, "HSE06": -0.85, "DD-PBE0": -1.39, "HISS": -1.3, "HSE06, relaxed": -0.88}}, "correlation_energy_U,_the_second_electron's_level_less_the_first's_eV": {"r²SCAN": 0.29, "HSE06": 0.37, "DD-PBE0": 0.38, "HISS": 0.38, "HSE06, relaxed": 0.35}, "stablest_of_these_charges_at_the_conduction_edge,_before_any_hop": {"r²SCAN": "−2", "HSE06": "−2", "DD-PBE0": "−2", "HISS": "−2", "HSE06, relaxed": "−2"}, "those_methods_agree_on_it": true, "note_on_the_runs": "A run of rough relaxations has up to four, with the time of all and the steps of the longest.", "run_times": ["rough r²SCAN relaxations of a search, in our DFT code, 7 runs (176 atoms): 742 to 3,558 s each on 8 vCPUs (AMD EPYC, Intel Xeon).", "rough r²SCAN relaxations of a search, in our DFT code, 29 runs (174 to 176 atoms): 141 to 2,999 s each on 4 vCPUs (AMD EPYC, Intel Xeon).", "relaxations with a learned potential, and not DFT, 2 runs (176 atoms): 9 s each on one shared H100.", "r²SCAN relaxation and single point, in our DFT code (176 atoms): 873 s on 16 vCPUs (Intel Xeon).", "single points in HSE06, DD-PBE0, HISS, with the search for lower states, in our DFT code, 3 runs (176 atoms): 49 to 212 s each on one H100.", "HSE06 relaxation and single point, in our DFT code, 3 runs (176 atoms): 23 to 71 s each on one H100.", "r²SCAN force constants by finite differences, in our DFT code, 4 runs (174 to 176 atoms): 639 to 2,706 s each on 8 vCPUs (Intel Xeon).", "r²SCAN relaxation and single point, in our DFT code, 2 runs (176 atoms): 422 to 640 s each on 8 vCPUs (Intel Xeon).", "the molecule O₂ in each method, in our DFT code (2 atoms): 44 s on one H200.", "rough r²SCAN relaxations of a search, in our DFT code (174 atoms): 8 s on one H200.", "r²SCAN relaxation and single point, in our DFT code (174 atoms): 11 s on one H200.", "single points in HSE06, DD-PBE0, HISS, with the search for lower states, in our DFT code (174 atoms): 35 s on one H200.", "HSE06 relaxation and single point, in our DFT code (174 atoms): 18 s on one H200.", "single points in r²SCAN, HSE06, DD-PBE0, HISS, with the search for lower states, in our DFT code (174 atoms): 113 s on one H200.", "single points in HSE06, with the search for lower states, in our DFT code (174 atoms): 34 s on one H200."]}